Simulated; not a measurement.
{"formula": "CaLaIrGe2", "space_group": "C2/m", "property": "electric field gradients and quadrupole couplings", "method": {"name": "r²SCAN", "program": "dft", "known_error": "These runs use's own PAW data, which differ from the ground state's."}, "notes": ["The gradients are for atoms at rest. Vzz is the tensor's principal value of largest size. A coupling is the size of eQVzz/h, for the isotope's tabulated quadrupole moment Q (Stone, IAEA, INDC(NDS)-0833, 2021). A site's number counts its element's sites in the structure's order.", "Spin–orbit coupling is left out, which can move the gradients at and beside Ir. In our tests it moved some heavy elements' by next to nothing, and Bi's in Bi₂Se₃ by over half."], "caution": "Some of these results are doubtful; see the notes after them.", "values": {"sites": {"Ca": {"Vzz_1e21_V_per_m2": -1.18, "asymmetry": 0.42, "isotope": "43Ca", "quadrupole_coupling_size_MHz": 1.16, "highest_NQR_line_MHz": 0.244}, "La": {"Vzz_1e21_V_per_m2": -9.33, "asymmetry": 0.45, "isotope": "139La", "quadrupole_coupling_size_MHz": 46.5, "highest_NQR_line_MHz": 9.75}, "Ir": {"Vzz_1e21_V_per_m2": 40.4, "asymmetry": 0.21, "Vzz_axis": "at 87° to its shortest bond (to Ge)", "isotope": "191Ir", "quadrupole_coupling_size_MHz": 798, "highest_NQR_line_MHz": 402}, "Ge1": {"Vzz_1e21_V_per_m2": -8.42, "asymmetry": 0.33, "isotope": "73Ge", "quadrupole_coupling_size_MHz": 39.9, "highest_NQR_line_MHz": 6.59}, "Ge2": {"Vzz_1e21_V_per_m2": 7.96, "asymmetry": 0.75, "isotope": "73Ge", "quadrupole_coupling_size_MHz": 37.7, "highest_NQR_line_MHz": 5.99}}}, "structure": {"cell": {"a": 11.037, "b": 4.313, "c": 11.003, "beta": 116.34}, "sites": [["Ca", "4i", 0.097, 0, 0.4002], ["La", "4i", 0.2913, 0, 0.8496], ["Ir", "4i", 0.4337, 0, 0.184], ["Ge", "4i", 0.0353, 0, 0.9077], ["Ge", "4i", 0.3879, 0, 0.3865]], "relaxed_in": "r²SCAN", "starting_structure": "a calculated one from the Open Quantum Materials Database"}, "ground_state": {"method": "r²SCAN", "program": "dft", "energy_above_hull_meV_per_atom": 37, "magnetic_order": "none"}, "notes_on_the_results": {"notes": ["By Löwdin's projections in the DFT code, Ir's d orbitals hold 8.15 electrons, and dxy + dx²−y² − (dxz + dyz)/2 − dz² is −0.21, with z along the axis of Vzz. These counts move charge from anions to cations, so they compare only between sites with like neighbours, and to about 0.03 electron. A positive imbalance makes Vzz more positive, but uneven p orbitals, which aren't counted, often outweigh it.", "The gradient at Ir is less sure than the known error says.", "At Ca, La, Ge1 and Ge2, a coarser mesh of k-points may change the gradient by up to a quarter, or by 0.04 × 10²¹ V/m² where it is small."]}, "run_times": {"this_property": ["r²SCAN single point with electric field gradients (10 atoms, 1,800 k-points): 58 s on 16 vCPUs (Intel Xeon).", "r²SCAN single point with electric field gradients on a coarser k-mesh as a check (10 atoms, 960 k-points): 1.7 min on 4 vCPUs (Intel Xeon).", "r²SCAN single point (10 atoms, 450 k-points): 40 s on 16 vCPUs (Intel Xeon).", "Together these used 33 vCPU-minutes."]}}